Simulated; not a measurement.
{"formula": "BaMgF4", "space_group": "Cmc2_1", "property": "elastic stiffness", "method": {"name": "r²SCAN, from the stresses under strains of about 1% with the atoms relaxed, at 0 K", "program": "dft", "known_error": "In our tests of r²SCAN on semiconductors and insulators without moments, the bulk modulus was typically 6% from the measured one (167 crystals), and the shear modulus 4%, mostly too high (57)."}, "notes": ["The constants are the independent ones, in Voigt's notation, with x along a and y in the plane of a and b.", "The first three moduli are a polycrystal's, as Hill's means of Reuss's and Voigt's bounds, and they give the sound speeds and the Debye temperature. The hydrostatic bulk modulus is a single crystal's, in the limit of zero pressure. The minimum conductivity is Cahill's estimate of what vibrations alone would carry in the same solid fully disordered, at high temperature, and isn't the crystal's.", "An elastically stable crystal can still have unstable vibrations.", "The remaining notes are on the crystal's structure and ground state.", "The gap of a halide in r²SCAN is typically 25 to 35% too narrow, by our tests."], "values": {"bulk_modulus_GPa": 61.0, "shear_modulus_GPa": 34.0, "young_modulus_GPa": 86.0, "poisson_ratio": 0.26, "elastically_stable": true, "elastic_constants_GPa": {"C11": 142, "C12": 34.9, "C13": 66.9, "C22": 81.0, "C23": 27.1, "C33": 102, "C44": 25.0, "C55": 56.1, "C66": 32.9}, "density_g_per_cm3": 4.54, "hydrostatic_bulk_modulus_GPa": 57.3, "bulk_modulus_bounds_GPa": [57.3, 64.7], "shear_modulus_bounds_GPa": [32.2, 35.8], "universal_anisotropy_index": 0.69, "bulk_over_shear_modulus": 1.79, "young_moduli_along_x_y_z_GPa": [93.7, 70.8, 68.5], "linear_compressibilities_along_x_y_z_per_TPa": [1.84, 9.52, 6.1], "longitudinal_sound_speed_km_per_s": 4.84, "transverse_sound_speed_km_per_s": 2.74, "mean_sound_speed_km_per_s": 3.04, "debye_temperature_K": 372, "minimum_lattice_thermal_conductivity_W_per_m_K": 0.97}, "measured": ["Measured: Debye temperature 367.4 K (orthorhombic, 293 K, from elastic constants, from room-temperature elastic constants, Hill average, ultrasonic pulse).", "Measured: Debye temperature 367.4 K (orthorhombic, 293 K, from elastic constants, Hill average of measured single-crystal constants, ultrasonic pulse).", "Measured: Poisson's ratio 0.269 (orthorhombic, 293 K, Hill average of single-crystal constants, ultrasonic pulse).", "Measured: bulk modulus 60.65 GPa (orthorhombic, 293 K, adiabatic, Hill average of single-crystal constants, ultrasonic pulse).", "Measured: bulk modulus 60.65 GPa (orthorhombic, 293 K, adiabatic, Hill average of measured single-crystal constants, ultrasonic pulse).", "Measured: density 4.539 g/cm³ (orthorhombic, 293 K, X-ray density).", "Measured: longitudinal speed of sound 4.807 km/s (orthorhombic, 293 K, Hill average of single-crystal constants, ultrasonic pulse).", "Measured: longitudinal speed of sound 4.807 km/s (orthorhombic, 293 K, Hill average of measured single-crystal constants, ultrasonic pulse).", "Measured: shear modulus 33.18 GPa (orthorhombic, 293 K, Hill average of measured single-crystal constants, ultrasonic pulse).", "Measured: shear modulus 33.18 GPa (orthorhombic, 293 K, Hill average of single-crystal constants, ultrasonic pulse).", "Measured: transverse speed of sound 2.704 km/s (orthorhombic, 293 K, Hill average of measured single-crystal constants, ultrasonic pulse).", "Measured: transverse speed of sound 2.704 km/s (orthorhombic, 293 K, Hill average of single-crystal constants, ultrasonic pulse)."], "structure": {"cell": {"a": 4.126, "b": 14.478, "c": 5.817}, "sites": [["Ba", "4a", 0, 0.1479, 0], ["Mg", "4a", 0, 0.4141, 0.0365], ["F", "4a", 0, 0.079, 0.5452], ["F", "4a", 0, 0.3039, 0.2337], ["F", "4a", 0, 0.333, 0.7719], ["F", "4a", 0, 0.4754, 0.3462]], "relaxed_in": "r²SCAN", "starting_structure": "a measured one from the Crystallography Open Database"}, "ground_state": {"method": "r²SCAN", "program": "dft", "energy_above_hull_meV_per_atom": 4, "magnetic_order": "none"}, "run_times": {"this_property": ["r²SCAN relaxation in a fixed cell for the elastic constants, 7 runs (12 atoms, 135 k-points): from 5 s (1 step) to 47 s (7 steps) on 16 vCPUs, summing to 3.3 min."]}}